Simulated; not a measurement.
{"property": "how strain changes a hop's barrier", "host": "rock-salt MgO", "formula": "MgO", "defect": "F on a site of O paired with a vacancy of O", "symbol": "F_O–v_O", "method": "Plane-wave PAW DFT, in a supercell of 160 sites with one k-point away from Γ, Gaussian smearing of 0.01 eV and no symmetry, at 0 K and without vibrations, dispersion or spin–orbit coupling. The starts are the lowest form and the highest saddle of the lowest path for long-range travel that a search with elastic bands had found in r²SCAN, without strain and with an older build. That path keeps the vacancy within 4.3 Å of the guest. r²SCAN relaxed the atoms to 0.005 eV/Å without strain, and to 0.01 at each strain of the series. The saddle, to twice those forces, came from a minimum-mode search that tested its curvature and order once but not its ends, and was mostly followed by relaxations across that mode and our own Newton steps along it. HSE06 and PBEsol each moved the atoms again, without strain. Each method has its own lattice and elastic constants, and its cutoff's middle is 570 eV in r²SCAN, 510 eV in HSE06 and 510 eV in PBEsol. Each relaxed cell was searched for lower electronic states. A strained one starts from the unstrained structure and magnetic order, so another form may come lower under strain. Dipoles come from the stress less the perfect supercell's, averaged over the defect's own symmetry. Charged formation energies have Kumagai and Oba's correction, with r²SCAN's static permittivity and its slope in the strain. Their dipoles take the band edge's own slope, in place of the program's estimated offset. A barrier is a plain difference of energies.", "known_error": "This kind missed its check against measurements. The main methods missed five measured migration volumes, all small, by 93% of their mean size on average. Only one was in a host with a gap, germanium, where r²SCAN has the right sign but over twice the size. No saddle's anisotropy was checked. A migration volume can depend on the supercell's size, mostly in oxides and Ge. In r²SCAN a larger supercell changed 13 of 77 migration volumes by over 10% and 0.5 Å³, with a median of 19% among those. Ten of them were among the 32 in oxides, and two among the five in Ge.", "definitions": "Strain and stress are positive in tension. The conventional cell's a lies along x and its b in the plane of x and y, and tensors are listed as xx, yy, zz, yz, xz and xy. The elastic dipole is minus the formation energy's slope in the strain, with the atoms' chemical potentials fixed. The relaxation volume is that energy's slope in the pressure, where 1 Å³ is 6.24 meV/GPa. It's the crystal's change of volume at a fixed number of sites. An atom's listed neighbours are only its nearest, and may leave out bonds that are over about a tenth longer. So these volumes and the series leave out the new site that a vacancy's atom may take elsewhere, which its formation volume and enthalpy would include. A charged defect's values depend on where its electrons go, and have the Fermi level tied to the valence band's top unless they name the conduction band. Where a strain splits either edge, dipoles and slopes take its mean. The barrier is the saddle's energy over the lowest form's, which needn't lie beside it, and leaves out the defect's formation. The migration dipole is the saddle's less the mean over the lowest form's orientations, and a positive migration volume means that pressure raises the barrier. Under biaxial strain the crystal is a film on the named plane with a free face, and under uniaxial stress a bar along the named direction with free sides, both by linear elasticity. Slopes are for the printed orientation under each equivalent plane or direction. The series takes at each sign the one that lowers the energy most, as if the defect could turn, and does so for the form and the saddle separately, so it gives the easiest copy of this hop, which needn't be enough for long-range travel. The barrier's slopes hold only while a strain splits the lowest form's orientations by less than kT.", "notes": ["Another form lay within 0.15 eV of the lowest, and could fall below it under strain.", "This charge needn't be the stable one at a given Fermi level.", "In r²SCAN the program doubted the state or energy of the saddle (replaced_spins).", "In r²SCAN the search for lower electronic states lowered the saddle by 0.28 eV, and the values are for that lower state."], "host_crystal": {"space_group": "Fm-3m", "a_b_c_Å": {"r²SCAN": [4.204, 4.204, 4.204], "HSE06": [4.202, 4.202, 4.202], "PBEsol": [4.215, 4.215, 4.215]}, "volume_per_atom_Å3": {"r²SCAN": 9.29, "HSE06": 9.27, "PBEsol": 9.36}, "bulk_modulus_GPa": {"r²SCAN": 167, "HSE06": 167, "PBEsol": 157}, "elastic_constants_in_r²SCAN_GPa": {"C11": 310, "C12": 95, "C44": 157}, "band_gap_eV": {"r²SCAN": 5.69, "HSE06": 6.55, "PBEsol": 4.62}, "gap_under_pressure_meV_per_GPa": {"r²SCAN": 61.2, "HSE06": 64.5, "PBEsol": 61.0}}, "lowest_form": {"charge": 1, "net_spin_μB": 0, "structure_in_r²SCAN": {"point_group_within_0.1_Å": "mm2", "in_words": "One F has 6 Mg at 2.17 to 2.25 Å, and lies on a site of O, which in the perfect crystal has 6 neighbours at a mean 2.10 Å. A site of O, which in the perfect crystal has 6 neighbours at a mean 2.10 Å, is empty, with 6 Mg at 2.12 to 2.15 Å from its middle.", "nearest_atoms_Å": ["F -1.07 -1.07 0.00", "Mg -1.04 1.18 0.00", "Mg 1.07 1.07 -2.12", "Mg 1.07 1.07 2.12", "Mg 1.18 -1.04 0.00", "Mg 3.21 1.08 0.00", "Mg 1.08 3.22 0.00", "Mg -3.24 -1.03 0.00", "Mg -1.03 -3.24 0.00", "Mg -1.03 -1.03 -2.20", "Mg -1.03 -1.03 2.20"]}, "Bader_charges_and_volumes_in_r²SCAN": "F -0.98 e and 12.4 Å³; the perfect host's Mg +1.74 e and 4.4 Å³; the perfect host's O -1.74 e and 14.1 Å³", "elastic_dipole_eV": {"r²SCAN": [4.7, 4.7, 4.2, 0.0, 0.0, 0.2], "HSE06": [4.7, 4.7, 4.2, 0.0, 0.0, 0.2], "PBEsol": [4.9, 4.9, 4.5, 0.0, 0.0, 0.2]}, "relaxation_volume_Å3": {"r²SCAN": 4.4, "HSE06": 4.4, "PBEsol": 4.9}, "relaxation_volume_with_the_Fermi_level_at_the_conduction_band_Å3": {"r²SCAN": 14.2, "HSE06": 14.7, "PBEsol": 14.6}}, "saddle": {"charge": 1, "net_spin_μB": 0, "structure_in_r²SCAN": {"point_group_within_0.1_Å": "m", "in_words": "One F has 3 Mg at 1.98 to 2.03 Å and 2 Mg at 2.37 Å, and lies 0.39 Å from a site of O, which in the perfect crystal has 6 neighbours at a mean 2.10 Å. One O lies between the sites, with 2 Mg at 1.81 to 1.88 Å and 2 Mg at 2.06 Å. A site of O, which in the perfect crystal has 6 neighbours at a mean 2.10 Å, is empty, with 6 Mg at 2.07 to 2.31 Å from its middle. A second has the same distances. The host's other largest moves are Mg by 0.33 Å. The largest moments, in μB, are -0.15 on Mg, 0.15 on Mg, 0.14 on Mg and -0.14 on Mg.", "nearest_atoms_Å": ["F -1.63 -0.92 0.91", "O 0.14 0.24 -0.24", "Mg 0.94 -0.91 0.91", "Mg 0.74 1.50 -1.50", "Mg -3.58 -0.73 0.73", "Mg -1.38 -0.73 2.92", "Mg -1.38 -2.92 0.73", "Mg -1.32 1.42 0.61", "Mg -1.32 -0.62 -1.42", "Mg 2.90 -0.72 -1.39", "Mg 2.90 1.40 0.72", "Mg 0.75 -2.89 -1.41", "Mg 0.75 1.40 2.88", "Mg 0.76 3.58 0.73", "Mg 0.76 -0.74 -3.57"]}, "Bader_charges_and_volumes_in_r²SCAN": "F -0.97 e and 11.8 Å³; O -1.83 e and 16.0 Å³", "elastic_dipole_eV": {"r²SCAN": [14.6, 15.6, 15.6, -4.2, 0.9, -0.9], "HSE06": [14.8, 15.6, 15.6, -4.2, 0.9, -0.9], "PBEsol": [13.9, 15.8, 15.8, -4.9, 0.9, -0.9]}, "relaxation_volume_Å3": {"r²SCAN": 14.7, "HSE06": 14.8, "PBEsol": 15.4}, "relaxation_volume_with_the_Fermi_level_at_the_conduction_band_Å3": {"r²SCAN": 24.5, "HSE06": 25.1, "PBEsol": 25.2}}, "hop": {"largest_moves_between_its_ends": "O by (0.0, 2.1, 2.1) Å", "barrier_eV": {"r²SCAN": 4.0, "HSE06": 4.06, "PBEsol": 3.75}, "migration_dipole_eV": {"r²SCAN": [10.0, 11.1, 11.1, -4.2, 0.9, -0.9], "HSE06": [10.3, 11.1, 11.1, -4.2, 0.9, -0.9], "PBEsol": [9.1, 11.0, 11.0, -4.9, 0.9, -0.9]}, "migration_volume_Å3": {"r²SCAN": 10.3, "HSE06": 10.4, "PBEsol": 10.6}, "slopes_of_the_barrier": {"meV_per_%_of_biaxial_strain": {"(0 0 1), (0 1 0)": {"r²SCAN": -143, "HSE06": -143, "PBEsol": -133}, "(1 0 0)": {"r²SCAN": -160, "HSE06": -157, "PBEsol": -164}}, "meV_per_%_of_strain_under_uniaxial_stress": {"[1 1 0], [1 0 -1]": {"r²SCAN": -58, "HSE06": -59, "PBEsol": -53}, "[1 -1 0], [1 0 1]": {"r²SCAN": -78, "HSE06": -78, "PBEsol": -73}, "[0 1 1]": {"r²SCAN": -32, "HSE06": -31, "PBEsol": -24}, "[0 1 -1]": {"r²SCAN": -121, "HSE06": -118, "PBEsol": -129}}}, "classical_rates_with_an_assumed_prefactor_of_1e13_per_s": {"at_400_°C": {"log10_of_hops_per_s": {"r²SCAN": -17.0, "HSE06": -17.4, "PBEsol": -15.1}, "factor_at_1_GPa_of_pressure": {"r²SCAN": 0.33, "HSE06": 0.33, "PBEsol": 0.32}, "range_of_the_methods_in_decades": 2.3}}}, "agreement_of_the_methods": "Each of the defect's volumes and slopes has 3 methods. Of the 11 that aren't close to zero, they agree on every sign, and their range is a median 7% of the largest size.", "series_in_r²SCAN": {"hydrostatic_pressure": {"volume_change_%": [-1.5, 0.0, 1.5], "pressure_GPa": [2.58, 0.0, -2.42], "lowest_form": {"mean_distance_from_F_to_its_6_nearest_Mg_Å": [2.194, 2.207, 2.221], "mean_distance_from_an_empty_site_of_O_to_its_neighbours_Å": [2.111, 2.126, 2.141]}, "saddle": {"mean_distance_from_F_to_its_3_nearest_Mg_Å": [2.007, 2.012, 2.017], "mean_distance_from_an_empty_site_of_O_to_its_neighbours_less_any_that_has_left_its_site_Å": [2.172, 2.185, 2.198]}, "barrier_eV": [4.163, 4.001, 3.841]}, "biaxial_strain_on_(0 0 1)_unless_another_is_named": {"strain_%": [-2.0, -1.0, 0.0, 1.0, 2.0], "stress_GPa": [-7.88, -3.7, 0.0, 3.26, 6.12], "volume_change_per_unit_strain": 1.39, "lowest_form": {"plane": ["(0 1 0)", "(0 1 0)", null, "(0 0 1)", "(0 0 1)"], "mean_distance_from_F_to_its_6_nearest_Mg_Å": [2.183, 2.195, 2.207, 2.22, 2.233], "mean_distance_from_an_empty_site_of_O_to_its_neighbours_Å": [2.1, 2.113, 2.126, 2.14, 2.154]}, "saddle": {"plane": ["(0 0 1)", "(0 0 1)", null, "(1 0 0)", "(1 0 0)"], "mean_distance_from_F_to_its_3_nearest_Mg_Å": [2.014, 2.014, 2.012, 2.019, 2.026], "mean_distance_from_an_empty_site_of_O_to_its_neighbours_less_any_that_has_left_its_site_Å": [2.161, 2.172, 2.185, 2.198, 2.21]}, "barrier_eV": [4.26, 4.142, 4.001, 3.841, 3.673]}, "uniaxial_stress_along_[1 1 0]_unless_another_is_named": {"strain_%": [-1.0, 0.0, 1.0], "stress_GPa": [-3.4, 0.0, 3.19], "volume_change_per_unit_strain": 0.66, "lowest_form": {"direction": ["[1 0 -1]", null, "[1 1 0]"], "mean_distance_from_F_to_its_6_nearest_Mg_Å": [2.201, 2.207, 2.213], "mean_distance_from_an_empty_site_of_O_to_its_neighbours_Å": [2.119, 2.126, 2.132]}, "saddle": {"direction": ["[0 1 1]", null, "[0 1 -1]"], "mean_distance_from_F_to_its_3_nearest_Mg_Å": [2.007, 2.012, 2.014], "mean_distance_from_an_empty_site_of_O_to_its_neighbours_less_any_that_has_left_its_site_Å": [2.179, 2.185, 2.191]}, "barrier_eV": [4.033, 4.001, 3.881]}}, "run_times": ["r²SCAN relaxation and search for lower states of the perfect supercell, in the DFT code (160 atoms): 104 s on 8 vCPUs (AMD EPYC).", "r²SCAN relaxation and search for lower states, in the DFT code (159 atoms): 106 s on 8 vCPUs (AMD EPYC).", "r²SCAN relaxations and searches for lower states under strain of the perfect supercell, in the DFT code, 8 runs (160 atoms): 140 to 324 s each on 8 vCPUs (AMD EPYC).", "r²SCAN relaxations and searches for lower states under strain, in the DFT code (159 atoms): 681 s on 8 vCPUs (AMD EPYC).", "r²SCAN saddle search and search for lower states, in the DFT code (159 atoms): 955 s on 8 vCPUs (AMD EPYC).", "r²SCAN saddle searches and searches for lower states under strain, in the DFT code (159 atoms): 5,702 s on 8 vCPUs (Intel Xeon).", "HSE06 relaxation and search for lower states of the perfect supercell, in the DFT code (160 atoms): 27 s on one H100.", "HSE06 relaxation and search for lower states, in the DFT code (159 atoms): 26 s on one H100.", "HSE06 saddle search and search for lower states, in the DFT code (159 atoms): 35 s on one H100.", "PBEsol relaxation and search for lower states of the perfect supercell, in the DFT code (160 atoms): 60 s on 8 vCPUs (AMD EPYC).", "PBEsol relaxation and search for lower states, in the DFT code (159 atoms): 237 s on 8 vCPUs (Intel Xeon).", "PBEsol saddle search and search for lower states, in the DFT code (159 atoms): 651 s on 8 vCPUs (Intel Xeon)."]}